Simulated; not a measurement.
{"formula": "Sc2MoAg", "space_group": "P4/mmm", "property": "plasma frequency and Fermi velocity", "method": {"name": "r²SCAN", "program": "The DFT code and BoltzTraP2 26.3.1", "known_error": "In our tests on 28 metals, its plasma frequencies missed the measured ones by 13% in the median and were mostly too high, most of all in the magnets Fe and FeSn, at 1.7 and 2.6 times the measured."}, "notes": ["BoltzTraP2 interpolated the bands from 4220 irreducible k-points. The sums over the Fermi surface are at 300 K, without spin–orbit coupling, averaged over magnetic domains. The plasma frequency is Drude's, unscreened. All electrons are taken to have one mean free path λ, which isn't calculated. Correlations that make electrons heavier are left out.", "These are the figures of the magnetic order that is given, and can change much with that order.", "The remaining notes are on the crystal's structure and ground state.", "r²SCAN can give a metal moments that are too large, or that the real one lacks, and can choose the wrong order."], "caution": "The crystal's structure or ground state is in some doubt; see the notes after the results.", "values": {"plasma_frequency_eV": 4.19, "rms_fermi_velocity_1e5_m_per_s": 3.95, "resistivity_times_mean_free_path_1e-16_ohm_m2": 11.9, "lowest_plasma_frequency_eV": 3.96, "highest_plasma_frequency_eV": 4.62, "resistivity_times_mean_free_path_along_best_axis_1e-16_ohm_m2": 11.2, "resistivity_times_mean_free_path_along_worst_axis_1e-16_ohm_m2": 12.3}, "structure": {"cell": {"a": 3.338, "c": 6.849}, "sites": [["Sc", "2g", 0, 0, 0.2331], ["Mo", "1c", 0.5, 0.5, 0], ["Ag", "1d", 0.5, 0.5, 0.5]], "relaxed_in": "r²SCAN", "starting_structure": "a calculated one from the Alexandria database"}, "ground_state": {"method": "r²SCAN", "program": "dft", "energy_above_hull_meV_per_atom": 141, "magnetic_order": "antiferromagnetic"}, "notes_on_the_results": {"notes": ["The plasma frequency is 3.96 eV in the ab plane and 4.62 along c, with a root mean square of 4.19. On their own k-mesh, these sums have 0.82 states per eV and atom at the Fermi level.", "The resistivity times λ is 12.3 × 10⁻¹⁶ Ω m² in the ab plane and 11.2 along c, with a harmonic mean of 11.9.", "The remaining notes are on the crystal's structure and ground state.", "In its magnetic order, a distortion strains the crystal by up to 0.5%, which is averaged out in the structure that is given."]}, "run_times": {"this_property": ["r²SCAN single point with band energies, 14 runs (8 atoms, 1,600 k-points, spin-polarised): from 31 s (bands at 320 k-points) to 1.8 min (bands at 763 k-points) on 16 vCPUs, summing to 18 min.", "BoltzTraP2, band interpolation and Boltzmann transport, 4 runs (8 atoms, 16 bands): from 6 s (92 irreducible k-points) to 17 s (1,526 irreducible k-points) on 4 vCPUs (Intel Xeon), summing to 39 s.", "BoltzTraP2, band interpolation and Boltzmann transport (8 atoms, 16 bands, 4,220 irreducible k-points): 1.9 min on 32 vCPUs (AMD EPYC).", "Together these used 5.8 vCPU-hours."]}}